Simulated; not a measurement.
{"formula": "Th3WN6", "space_group": "Cmc2_1", "property": "refractive index and optical absorption", "method": {"name": "r²SCAN by independent particles, moved to HSE06's gap, without excitons, local fields, phonons or spin–orbit coupling", "program": "dft", "known_error": "In our tests on 54 crystals with direct gaps over 1.2 eV, it missed the refractive index measured below the gap by 3% on average, while Abbe numbers were about a quarter too high, and absorption near the edge was often only half the measured."}, "notes": ["If p, d or f levels of W form a band edge, spin–orbit coupling mixes them, which can brighten a weak or forbidden transition, though not one that parity forbids, and can shrink the spread between polarisations.", "The onsets share the error of HSE06's gap. In our tests on 150 semiconductors to which it gave 1 to 4 eV, HSE06 missed the measured gap by 0.3 eV on average, and was up to about 1 eV too narrow in ionic ones.", "The remaining notes are on the crystal's structure and ground state.", "The gap in r²SCAN is typically 20 to 30% too narrow, by our tests."], "caution": "Some of these results are doubtful; see the notes after them.", "structure": {"cell": {"a": 9.417, "b": 11.947, "c": 5.748}, "sites": [["Th", "4a", 0, 0.1015, 0], ["Th", "8b", 0.2002, 0.3959, 0.0258], ["W", "4a", 0, 0.3055, 0.566], ["N", "4a", 0, 0.2895, 0.2371], ["N", "4a", 0, 0.4504, 0.6817], ["N", "8b", 0.1518, 0.2412, 0.7231], ["N", "8b", 0.1593, 0.008, 0.2672]], "relaxed_in": "r²SCAN", "starting_structure": "a calculated one from the Open Quantum Materials Database"}, "values": {"refractive_index_at_long_wavelengths": 2.6, "electronic_permittivity": 6.75, "refractive_index_at_589_nm": 2.73, "refractive_index_at_589_nm_by_polarisation": {"along a": 2.71, "along b": 2.71, "along c": 2.76}, "birefringence_at_long_wavelengths": 0.05, "birefringence_at_589_nm": 0.057, "abbe_number": 16, "onset_of_direct_absorption_at_1_per_μm_eV": 3.53, "onset_above_band_gap_eV": 0.35, "onset_of_direct_absorption_at_10_per_μm_eV": 3.97, "direct_absorption_at_589_nm_per_μm": 0, "efficiency_of_an_ideal_solar_cell_0.5_μm_thick_by_direct_absorption_percent": 1.1}, "ground_state": {"method": "r²SCAN", "program": "dft", "energy_above_hull_meV_per_atom": 0, "magnetic_order": "none"}, "notes_on_the_results": {"notes": ["Every transition is moved up by 0.69 eV, which makes the least direct gap 3.37 eV, as in HSE06. The band gap in HSE06 is 3.19 eV, and without phonons nothing is absorbed between the two.", "The transition across r²SCAN's least direct gap, at Γ, is forbidden or nearly so: its Kane energy 2|p|²/m is under 0.01 eV. The first transition at that point whose mean Kane energy is 1 eV or more lies 0.89 eV higher.", "Some polarisation reaches 1 per μm at 3.47 eV, and at 3.63 eV all of them do, a spread of 0.15 eV. By axis, it is first reached at 3.47 eV along a, 3.63 eV along b and 3.55 eV along c.", "Up to 10 eV, the mean ε₂, smoothed by 0.1 eV, has a peak of 9.3 at 6.0 eV.", "Sunlight (AM1.5G) offers 1.1 mA/cm² above the band gap of 3.19 eV, of which a film 500 nm thick on a mirror, with no reflection at its front, absorbs 0.4 by direct transitions. With only the radiative loss of a perfect absorber with that gap, a film's efficiency would be 1.1%.", "Spin–orbit coupling, which is left out, narrows the least direct gap by 0.05 eV, and may move the onsets by as much."]}, "run_times": {"this_property": ["HSE06 single point with band energies (20 atoms, 36 k-points, bands at 6 k-points): 33 s on 16 vCPUs (Intel Xeon).", "r²SCAN single point with independent-particle optics (20 atoms, 54 k-points, 229 bands, k·p interpolation between the k-points): 3.1 min on 4 vCPUs (Intel Xeon).", "r²SCAN single point with independent-particle optics (20 atoms, 54 k-points, 1 k-point for the optics, 116 empty bands): 53 s on 4 vCPUs (Intel Xeon).", "Together these used 25 vCPU-minutes."]}}